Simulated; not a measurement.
{"formula": "Sr4GaBi", "space_group": "C2/c", "property": "Bader charges", "method": {"name": "r²SCAN, with Bader's analysis of the density", "program": "our DFT code", "known_error": "In our tests on over 100 crystals, our DFT code's and VASP's mean charges of an element differed by 0.01 e in the median, and by about 0.3 e at most, in perchlorates, where our DFT code's match a calculation with all the electrons."}, "notes": ["A Bader charge is not an oxidation state: in a salt it's usually smaller, and in an alloy it also counts how the atoms share the space.", "Our own script averages the atoms' charges, and gives any maximum of the density on a bond between two like atoms of a non-metal or metalloid to those atoms.", "Electrons between the atoms, as in an electride, count as an atom's unless the density has a maximum there.", "The values leave out spin–orbit coupling."], "caution": "The crystal's structure or ground state is in some doubt; see the notes after the results.", "values": {"mean_charges_e": {"Sr": 1.14, "Ga": -2.34, "Bi": -2.22}, "mean_basin_volumes_Å3": {"Sr": 29.5, "Ga": 54.2, "Bi": 69.6}}, "structure": {"cell": {"a": 10.421, "b": 14.965, "c": 7.292, "beta": 121.7}, "sites": [["Sr", "8f", 0.1181, 0.1742, 0.09], ["Sr", "8f", 0.2081, 0.4401, 0.2813], ["Ga", "4e", 0, 0.0007, 0.25], ["Bi", "4e", 0, 0.6351, 0.25]], "relaxed_in": "r²SCAN", "starting_structure": "a calculated one from the Alexandria database"}, "ground_state": {"method": "r²SCAN", "program": "our DFT code", "energy_above_hull_meV_per_atom": 51, "magnetic_order": "ferromagnetic", "kind_of_order_is_decided_in_this_method": false}, "notes_on_the_results": {"notes": ["The remaining notes are on the crystal's structure and ground state.", "The magnetic order is undecided, since a rougher run with opposed spins, which are slight within the atomic spheres, ended near or below parallel spins and wasn't followed up. DFT often gives a metal weak moments that the real one lacks, so this one's may not be real."]}, "run_times": {"this_property": ["Our DFT code, r²SCAN single point with Bader charges (12 atoms, 192 k-points, spin-polarised): 71 s on 16 vCPUs (AMD EPYC)."]}}